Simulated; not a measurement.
{"formula": "Se2O5", "space_group": "P2_1/c", "property": "band gap", "method": {"name": "HSE06, without phonons or spin–orbit coupling, but for the values that name the coupling", "program": "dft"}, "notes": ["HSE06's band edges were sought on its k-mesh, at points where the ground state's bands lie at or near their edges, and where its own levels pointed to a narrower gap. So a place that symmetry doesn't fix is usually taken from those bands, and is only rough.", "Coordinates of k are in the reciprocal axes of the conventional cell."], "caution": "The crystal's structure or ground state is in some doubt; see the notes after the results.", "values": {"band_gap_eV": 4.68, "gap_type": "direct", "valence_top_at": "near k = (0.5, 0.41, 0)", "conduction_bottom_at": "near k = (0.5, 0.41, 0)", "least_direct_gap_eV": 4.68, "band_gap_with_spin_orbit_eV": 4.67}, "structure": {"cell": {"a": 4.495, "b": 6.957, "c": 13.589, "beta": 92.35}, "sites": [["Se", "4e", 0.0015, 0.2033, 0.1291], ["Se", "4e", 0.1482, 0.2483, 0.8618], ["O", "4e", 0.2082, 0.6098, 0.8776], ["O", "4e", 0.2073, 0.1541, 0.0384], ["O", "4e", 0.2063, 0.7566, 0.6408], ["O", "4e", 0.2331, 0.5167, 0.3446], ["O", "4e", 0.2475, 0.2103, 0.2294]], "relaxed_in": "r²SCAN+rVV10", "starting_structure": "a measured one from the Crystallography Open Database"}, "ground_state": {"method": "r²SCAN+rVV10", "program": "dft", "energy_above_hull_meV_per_atom": 81, "band_gap_eV": 3.65, "magnetic_order": "none"}, "notes_on_the_results": {"notes": ["The gap with spin–orbit coupling is HSE06's, less the 0.01 eV that the coupling takes from the gap in r²SCAN on this structure.", "The remaining notes are on the crystal's structure and ground state.", "Learned potentials relaxed some other structures of this formula and put them higher, and DFT didn't calculate them, so one may still be lower."], "on_the_method": {"known_error": "In our tests on crystals other than halides to which it gave 4 to 6 eV, HSE06 missed 14 measured band gaps by 0.4 eV on average, nearly always too narrow, and 28 edges of absorption by as much, either way."}}, "run_times": {"this_property": ["HSE06 single point with band energies (28 atoms, 18 k-points, bands at 4 k-points): 3.0 min on 16 vCPUs (Intel Xeon).", "r²SCAN single point (28 atoms, 24 k-points): 18 s on 4 vCPUs (AMD EPYC).", "r²SCAN single point (28 atoms, 96 k-points): 17 s on 16 vCPUs (AMD EPYC).", "r²SCAN single point with band energies, 4 runs (28 atoms, 24 k-points): from 13 s (bands at 26 k-points) to 24 s (bands at 59 k-points) on 16 vCPUs, summing to 72 s.", "r²SCAN+SOC single point with band energies (28 atoms, 24 k-points, with a search for the band edges): 38 min on 16 vCPUs (AMD EPYC).", "Together these used 11 vCPU-hours.", "Of these, the runs added for a study of the band edges with spin–orbit coupling used 11 vCPU-hours."]}}